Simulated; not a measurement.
{"formula": "Sr6Rh5O15", "space_group": "R32", "property": "altermagnetism and spin splitting", "method": {"name": "r²SCAN", "program": "dft", "known_error": "Its classing of a given order agreed with a second analysis for all 137 antiferromagnets in our tests, so it is as sure as the calculated order and structure."}, "notes": ["The remaining notes are on the crystal's structure and ground state.", "r²SCAN can choose the wrong magnetic order, or give one to a crystal that really has none."], "caution": "The crystal's structure or ground state is in some doubt; see the notes after the results.", "structure": {"cell": {"a": 9.666, "c": 13.062}, "sites": [["Sr", "9d", 0.6443, 0, 0], ["Sr", "9e", 0.3187, 0, 0.5], ["Rh", "3a", 0, 0, 0], ["Rh", "6c", 0, 0, 0.2083], ["Rh", "6c", 0, 0, 0.4029], ["O", "9e", 0.8361, 0, 0.5], ["O", "18f", 0.0177, 0.1744, 0.6917], ["O", "18f", 0.043, 0.872, 0.1073]], "relaxed_in": "r²SCAN", "starting_structure": "a calculated one from the Materials Project"}, "values": {"is_altermagnet": false, "largest_spin_moment_within_a_sphere_μB": 0.49}, "ground_state": {"method": "r²SCAN", "program": "dft", "energy_above_hull_meV_per_atom": 0, "magnetic_order": "antiferromagnetic"}, "notes_on_the_results": {"notes": ["In the calculated order, spins are parallel out to 5.44 Å, and opposed in 1/3 of the Rh2–Rh2 pairs at 5.69 Å and in 1/3 of the Rh1–Rh2 pairs at 5.81 Å. That leaves out the Rh atoms with smaller moments. An element's sites are numbered as they come in the structure. The real crystal's pattern can be another.", "It isn't an altermagnet, since a translation takes one spin's atoms to the other's, which makes the two spins' bands the same at every k-point. None of the orders that were searched is one.", "The remaining notes are on the crystal's structure and ground state.", "In its magnetic order, a distortion shifts atoms by up to 0.04 Å, which is averaged out in the structure that is given.", "Without a U, the gap in r²SCAN of a compound with moments on an open d shell can be several times too narrow.", "The ground state leaves out spin–orbit coupling, which is strong on Rh, and can change or remove the moments, and with them the order and any gap."]}}